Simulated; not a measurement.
{"property": "XPS core-level shifts at a defect", "host": "α-Al₂O₃", "formula": "Al2O3", "space_group": "R-3c", "defect": "Ga on a site of Al next to Ge on a site of Al", "symbol": "Ga_Al–Ge_Al(-1)", "charge": -1, "series": ["Core-level shifts of Ge in α-Al₂O₃", "Core-level shifts of Ga in α-Al₂O₃", "Core-level shifts of the host's atoms around a guest on a site of Al next to Ge on a site of Al in α-Al₂O₃"], "method": "Every value is calculated by DFT, and not measured, in the plane-wave PAW program VASP 6.6.1. The cell has 190 sites, on a lattice from r²SCAN in our DFT code, with one mean-value k-point, a cutoff of 410 eV, a finer grid for the density than usual and the PAW files Al_GW, Ga_d_GW, Ge_d_GW and O. The start is the lowest state of this charge in an earlier search of many sites, shapes and spins, in r²SCAN and HSE06. Its relaxation is in the meta-GGA r²SCAN, as a closed shell. That state's bonds, charges and core levels are used to choose at most three atoms, within 5.5 Å of the defect. On that structure, r²SCAN, the screened hybrid HSE06 and the GGA PBEsol give each one's binding energy as the difference of two total energies (ΔSCF), without and with a whole core hole. Its electron leaves the cell, the valence electrons relax, and the atoms and the other core electrons are held. The hole has no spin, and there is no spin–orbit coupling. Such an energy holds a constant of the PAW file, so only its shift is given, from a reference in the same supercell. Our own code aligns each cell with the perfect one by its far atoms' core levels, and takes out the potential of a charged defect's images, as Kumagai and Oba's point charges (Phys. Rev. B 89, 195205) in the crystal's calculated static permittivity. Bader charges are from critic2, with the smooth valence density summed in the whole density's basins, so they can differ from all-electron ones. The warm-ups start from neutral atoms' density, which in a charged cell draws a harmless warning from VASP's mixer (BRMIX).", "definitions": "A positive shift is to a higher binding energy. It's that between two peaks of one sample, with one Fermi level, in the limit of few defects. A defect that moves the Fermi level also moves all the peaks together, which isn't counted. A charged defect's own potential is counted, with no screening by free carriers or by a nearby defect of the other sign. The initial-state part is from the Kohn–Sham core level in the ground state, and the screening part is the rest, which is negative where the electrons screen the hole better than at the reference. The final state is the one that an SCF with a closed shell reached, and there are no satellites, widths or intensities. Few atoms lie beside a dilute defect, so a shift doesn't show that its peak could be seen. A small v is a vacancy.", "lab_check": "This method missed its lab check, whose mark was a mean miss of 25%. On 36 shifts of a host's atom with one or two known bonds changed, r²SCAN's mean miss was 0.63 eV, or 56% of the measured shifts' mean size (59% in HSE06 and 52% in PBEsol). Of the 34 that were measured at 0.3 eV or more, it gave 33 the right sign and 1 almost no shift, but it gave the smaller shift of Si–H in silicon the wrong sign. All are lines of O, C, Si, Ge or As, so no metal's line was checked, and none was measured at a lone defect in a bulk crystal. They are of the same bond at a surface, at an interface or in a film, where its strain, screening and charge differ. Our shift was too large in 13 of the 14 where our defect was charged (mostly O–H), and too small in 15 of the 22 where it was neutral. On 6 shifts between two forms of a guest, mostly in heavily doped or implanted samples, r²SCAN's mean miss was 2.55 eV (89%), with every sign right. Most of that miss is from two shifts in SiO₂ between forms of opposite charge, which it made about 2.5 times too large.", "known_error": "In our tests in r²SCAN, a cell about twice as large moved 35 shifts at 16 charged defects by a mean 0.02 eV (1.5% of their mean size) and at most 0.08, and 12 shifts at 6 neutral ones by a mean 0.04 eV (6%) and at most 0.15, at a deep defect in silicon. A cutoff of 600 eV with harder PAW files for the light elements moved 20 shifts by a mean 0.01 eV (0.7%). Like atoms' core levels in the perfect cells differ by up to 0.04 eV, and mostly by under 0.01, so a shift of under 0.1 eV means little. Searching 61 defects again, with three times the random moves, found a lower state at 7 of their 183 stable charges (4%).", "lines": [{"line": "Ge 2p", "atom": "Ge1", "which": "the defect's own Ge", "neighbours_in_r²SCAN": "6 O at 2.07 to 2.30 Å", "Bader_charge_in_r²SCAN_e": 1.36, "against": "the line of Ge_Al(+1) in the same crystal", "shift_eV": {"r²SCAN": -3.1, "HSE06": -3.03, "PBEsol": -2.93}, "agreement_between_methods": "The three methods agree on the sign. They span 0.17 eV, or 6% of their mean size.", "parts_in_r²SCAN_eV": {"initial_state": -3.0, "screening": -0.1}, "alignment_and_images_included_in_r²SCAN_eV": -0.66, "reference_sites_in_r²SCAN": [{"neighbours": "6 O at 1.85 to 1.96 Å", "Bader_charge_e": 2.52}]}, {"line": "Ga 2p", "atom": "Ga2", "which": "the defect's own Ga", "neighbours_in_r²SCAN": "6 O at 1.95 to 2.00 Å", "Bader_charge_in_r²SCAN_e": 1.99, "against": "the line of Ga_Al(0) in the same crystal", "shift_eV": {"r²SCAN": -0.71, "HSE06": -0.71, "PBEsol": -0.69}, "agreement_between_methods": "The three methods agree on the sign. They span 0.02 eV, or 3% of their mean size.", "parts_in_r²SCAN_eV": {"initial_state": -0.7, "screening": -0.01}, "alignment_and_images_included_in_r²SCAN_eV": -0.34, "reference_sites_in_r²SCAN": [{"neighbours": "6 O at 1.90 to 2.05 Å", "Bader_charge_e": 1.98}]}, {"line": "O 1s", "atom": "O6", "which": "the O whose bonds the defect changes most, or one of several such, which is on or near a site of its own, 2.0 Å from the nearest part of the defect", "neighbours_in_r²SCAN": "2 Al at 1.81 to 1.83 Å, 1 Ga at 2.00 Å and 1 Ge at 2.30 Å", "Bader_charge_in_r²SCAN_e": -1.54, "against": "the line of O in the perfect crystal", "shift_eV": {"r²SCAN": -1.26, "HSE06": -1.24, "PBEsol": -1.21}, "agreement_between_methods": "The three methods agree on the sign. They span 0.05 eV, or 4% of their mean size.", "parts_in_r²SCAN_eV": {"initial_state": -0.77, "screening": -0.49}, "alignment_and_images_included_in_r²SCAN_eV": -0.32, "reference_sites_in_r²SCAN": [{"neighbours": "4 Al at 1.86 to 1.97 Å", "Bader_charge_e": -1.68}]}], "structure_in_r²SCAN": {"shape": "One Ge lies on a 6-fold site of Al, with 6 O at 2.07 to 2.30 Å. One Ga lies on a 6-fold site of Al, with 6 O at 1.95 to 2.00 Å. Those two atoms are 2.87 Å apart.", "largest_force_eV_per_Å": 0.02, "triplet_above_the_closed_shell_at_this_structure_and_k_point_eV": 3.16, "nearest_and_most_shifted_atoms": {"columns": "atom, x, y and z (Å from the defect's middle), Bader charge (e), and initial-state shift (eV; Al 2p, Ga 2p, Ge 2p and O 1s) from its own site in the perfect crystal, or for one of the defect's own atoms from its reference", "rows": ["Ge1 -0.001 0.001 -1.432 +1.36 -3.00", "Ga2 0.001 -0.001 1.433 +1.99 -0.70", "O3 1.712 -0.124 2.351 -1.59 -0.32", "O4 -0.963 -1.420 2.351 -1.59 -0.32", "O5 -0.748 1.543 2.350 -1.59 -0.32", "O6 0.771 -1.394 0.226 -1.54 -0.77", "O7 0.820 1.363 0.224 -1.54 -0.76", "O8 -1.591 0.029 0.224 -1.54 -0.76", "O9 -1.098 1.650 -2.049 -1.61 -0.94", "O10 1.979 0.127 -2.050 -1.61 -0.95", "O11 -0.880 -1.778 -2.050 -1.61 -0.96", "Al12 2.402 -1.390 1.008 +2.52 -0.47", "Al13 0.003 2.774 1.008 +2.52 -0.47", "Al14 -2.404 -1.385 1.008 +2.52 -0.47", "Al15 -2.398 1.397 -0.679 +2.52 -0.48", "Al16 2.409 1.377 -0.679 +2.52 -0.48", "O17 3.931 1.436 -1.995 -1.68 -0.60", "O18 -0.722 -4.123 -1.994 -1.68 -0.60"]}, "references": {"Ga_Al(0)": "One Ga lies on a 6-fold site of Al, with 6 O at 1.90 to 2.05 Å.", "Ge_Al(+1)": "One Ge lies on a 6-fold site of Al, with 6 O at 1.85 to 1.96 Å."}, "primitive_cell_Å": ["-4.7596 0.0000 0.0000", "2.3798 -4.1219 0.0000", "-2.3798 1.3740 4.3321"], "supercell_matrix": [[-2, -3, -1], [0, 2, -1], [3, 0, -1]], "nearest_image_Å": 12.7}, "run_times": ["r²SCAN relaxation in VASP, with core levels and a triplet's single point, 3 runs (190 atoms): 455 to 1,007 s each on 16 vCPUs (AMD EPYC, Intel Xeon).", "r²SCAN relaxation of the perfect cell in VASP, with core levels (190 atoms): 185 s on 16 vCPUs (Intel Xeon).", "r²SCAN single point in VASP, and its Bader charges in critic2, 4 runs (190 atoms): 328 to 488 s each on 16 vCPUs (AMD EPYC, Intel Xeon).", "r²SCAN single points without a core hole and with each, in VASP, from a semilocal warm-up, 4 runs (190 atoms): 357 to 772 s each on 16 vCPUs (AMD EPYC).", "HSE06 single point without a core hole, in VASP, from a semilocal warm-up, 4 runs (190 atoms): 898 to 1,292 s each on 16 vCPUs (AMD EPYC).", "HSE06 single point with a core hole, in VASP, from a semilocal warm-up, 6 runs (190 atoms): 899 to 1,551 s each on 16 vCPUs (AMD EPYC, Intel Xeon).", "PBEsol single points without a core hole and with each, in VASP, from a semilocal warm-up, 4 runs (190 atoms): 163 to 452 s each on 16 vCPUs (AMD EPYC, Intel Xeon).", "PBEsol single point without a core hole, in VASP, from a semilocal warm-up (190 atoms): 137 s on 16 vCPUs (AMD EPYC)."]}